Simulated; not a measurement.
{"formula": "Ca2InRuO6", "space_group": "C2/m", "property": "lattice thermal conductivity", "of": {"temperature_K": 300}, "method": {"name": "harmonic phonons by finite displacements in r²SCAN", "program": "Our DFT code for the forces and phonopy 4.13 for the interpolation, with our own scripts for the force constants and sums", "known_error": "In our tests of r²SCAN, 11 of 136 crystals with a measured structure had an imaginary mode, and in 7 crystals whose lowest mode was at 20i to 73i cm⁻¹, VASP's lay within 9 cm⁻¹ of it."}, "notes": ["Its magnetic state has less symmetry than its space group, as has any distortion that comes with it, which can split modes, and where it makes two kinds of one named point, the softer is listed.", "Wavevectors q are in the reciprocal axes of the conventional cell.", "The remaining notes are on the crystal's structure and ground state.", "r²SCAN can choose the wrong magnetic order, or give one to a crystal that really has none."], "caution": "Some of these results are doubtful; see the notes after them.", "structure": {"cell": {"a": 9.55, "b": 5.582, "c": 5.591, "beta": 124.46}, "sites": [["Ca", "4i", 0.2475, 0, 0.725], ["In", "2a", 0, 0, 0], ["Ru", "2d", 0, 0.5, 0.5], ["O", "4i", 0.2659, 0, 0.1557], ["O", "8j", 0.0629, 0.2578, 0.3263]], "relaxed_in": "r²SCAN", "starting_structure": "a calculated one, made by putting other elements into a structure from the Materials Project or the Crystallography Open Database and relaxing it with the learned potential PET-OMat"}, "values": {"conductivity_W_per_m_K": null}, "ground_state": {"method": "r²SCAN", "program": "our DFT code", "energy_above_hull_meV_per_atom": 28, "magnetic_order": "antiferromagnetic"}, "notes_on_the_results": {"notes": ["No conductivity was calculated, since the Boltzmann equation needs every phonon to be real.", "There are imaginary modes at 3 of the 8 wavevectors that were calculated. The lowest calculated mode is 129i cm⁻¹ at the zone-boundary point q = (1, 0, 0). It has 60% of its kinetic energy on O and 40% on Ca. O moves furthest. So the crystal would distort at 0 K, unless zero-point motion prevents it. Heat can make such a structure stable, which harmonic phonons can't show.", "The remaining notes are on the crystal's structure and ground state.", "Without a U, the gap in r²SCAN of a compound with moments on an open d shell can be several times too narrow.", "The ground state leaves out spin–orbit coupling, which is strong on Ru, and can change or remove the moments, and with them the order and any gap."]}, "run_times": {"this_property": ["Our DFT code, r²SCAN single point, 151 runs (spin-polarised): from 12 s (20 atoms, 108 k-points) to 1.8 min (40 atoms, 54 k-points) on 16 vCPUs, summing to 1.9 h.", "Our DFT code, PBEsol+U single point, 2 runs (20 atoms, spin-polarised): 14 s (36 k-points) and 53 s (150 k-points) on 4 vCPUs (Intel Xeon 6975P-C).", "Our DFT code, PBEsol+U relaxation (20 atoms, 36 k-points, spin-polarised, 5 steps): 14 s on 4 vCPUs (AMD EPYC 9R45).", "Our DFT code, PBEsol+U single point with band energies, 2 runs (20 atoms, 150 k-points, spin-polarised): 52 s (bands at 17 k-points) and 61 s (bands at 147 k-points) on 4 vCPUs.", "Our DFT code, PBEsol+U single point with band energies, 2 runs (20 atoms, 150 k-points, spin-polarised): 12 s (bands at 34 k-points) and 12 s (bands at 17 k-points) on 16 vCPUs (AMD EPYC).", "Our DFT code, PBEsol+U DFPT permittivity and Born charges with their ground state (20 atoms, 96 k-points, further k-points of its own for the field's response, spin-polarised): 78 s on 16 vCPUs (Intel Xeon).", "phonopy, phonon spectrum and thermal properties from given force constants (10 atoms): 5 s on 4 vCPUs (Intel Xeon).", "phonopy, phonon density of states from given force constants (10 atoms): 2 s on 4 vCPUs (Intel Xeon).", "Together these used 30 vCPU-hours."]}}